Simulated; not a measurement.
{"formula": "Sr3Pd3Zn8", "space_group": "Immm", "property": "optical response and colour of a metal", "method": {"name": "r²SCAN", "program": "dft", "known_error": "In our tests on 21 metals, its reflectance near 633 nm missed the measured one by 4 percentage points in the median, but by 19 to 28 in copper, TiN and AuAl₂, and in an earlier test by 38 in VN."}, "notes": ["The spectrum is that of independent particles, without local fields or spin–orbit coupling. The free electrons' damping isn't calculated, but taken as 0.1 eV. The transitions between bands are smeared by 0.1 eV, and their lifetimes, which would smooth peaks and dips, are left out.", "A reflectance is a flat surface's at normal incidence, and the colour is that of its mirror reflection in daylight. They and ε are means over polarisations. The film is free-standing and has that mean ε, and the sunlight is AM1.5G. The sphere is far smaller than the wavelength, and a value for a range is a mean over photon energy.", "The lowest plasmon is taken as the first energy at which ε₁ rises through zero with an ε₂ under 2, or under 5 if that zero is sharp. The strongest peak of energy loss can lie far higher. Over 8 eV ε₁ often grazes zero, so the plasmon can be many eV wide, and another zero could have counted. Its energy hasn't been tested against measurement."], "structure": {"cell": {"a": 4.372, "b": 9.899, "c": 12.858}, "sites": [["Sr", "2a", 0, 0, 0], ["Sr", "4i", 0, 0, 0.3248], ["Pd", "2d", 0.5, 0, 0.5], ["Pd", "4h", 0, 0.2294, 0.5], ["Zn", "8l", 0, 0.2802, 0.1137], ["Zn", "8l", 0, 0.3415, 0.3181]], "relaxed_in": "r²SCAN", "starting_structure": "a calculated one from the Alexandria database"}, "values": {"unscreened_plasma_energy_of_free_electrons_eV": 4.62, "least_unscreened_plasma_energy_over_polarisations_eV": 3.55, "polarisation_of_plasmon_and_onset": "along c", "lowest_plasmon_eV": 10.84, "interband_onset_eV": null, "reflectance_percent": {"450 nm": 57, "550 nm": 64, "633 nm": 65, "650 nm": 66}, "permittivity_at_633_nm": {"ε1": -9.9, "ε2": 14}, "interband_ε2": {"0.5 eV": 87, "0.75 eV": 46, "1 eV": 31, "1.25 eV": 22, "1.5 eV": 19, "2 eV": 13, "3 eV": 8.2, "5 eV": 3.7}, "plasmonic_quality_−ε1/ε2_at_633_nm": 0.7, "colour_CIELAB": {"L*": 84, "a*": -1, "b*": 6, "C*": 6}, "sunlight_absorbed_by_an_opaque_piece_percent": 31, "daylight_through_a_10_nm_film_percent": 33, "width_of_hyperbolic_range_eV": 0.0, "absorption_of_a_small_sphere_in_water_um2_per_um3": {"400 to 700 nm": 24, "700 to 1350 nm": 4.6}, "mean_interband_ε2_from_800_to_2500_nm": 36}, "ground_state": {"method": "r²SCAN", "program": "dft", "energy_above_hull_meV_per_atom": 50, "magnetic_order": "none"}, "notes_on_the_results": {"notes": ["The free electrons' plasma energy is 4.62 eV (5.0 along a, 3.5 along b and 5.2 along c). The plasmon is given for light polarised along c, where the crystal conducts best. With the transitions between bands, the lowest plasmon lies at 10.84 eV, where that polarisation's ε₁ rises through zero and ε₂, with the free electrons' part, is 1.0.", "For light polarised along c, the ε₂ of the transitions between bands is already over 1 at 0.3 eV, the lowest energy that is looked at, so no onset is given. A clear window, in which it stays under 1 just above the plasmon, is looked for only where the plasmon lies under 5 eV.", "At 633 nm, depending on the polarisation, it reflects 68% along a, 62% along b and 66% along c, a contrast of 7 points by the unrounded values.", "The absorption of a small sphere of it in water has no strong, clear peak between 0.5 and 5 eV, but rises to 113 μm² per μm³ by 5 eV. The sphere's plasmon needs ε₁ near −3.5 and a small ε₂.", "From 6.74 eV to 7.76 eV, ε₁ is negative for one polarisation and positive for another. But to count as hyperbolic it has to be larger in size than ε₂ in both, and no such range is 0.05 eV wide. Within that stretch it comes nearest at 7.04 eV, where ε is −0.06 + 2.8i along a, 0.43 + 2.3i along b and −0.47 + 2.5i along c."]}, "run_times": {"this_property": ["r²SCAN single point with independent-particle optics (14 atoms, 288 k-points, 144-point k-mesh for the optics, 202 bands, k·p interpolation between the k-points): 83 s on 16 vCPUs (Intel Xeon)."]}}